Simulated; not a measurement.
{"formula": "KLi2VCl6", "space_group": "R-3", "property": "band gap", "method": {"name": "HSE06, without phonons or spin–orbit coupling", "program": "dft", "known_error": "In our tests on 44 magnetic insulators of 3d metals, HSE06 missed the measured gap, mostly an edge of absorption, by 0.7 eV on average, and was usually too wide."}, "notes": ["The least direct gap is taken within one spin.", "Excitations within a partly filled d shell can absorb light far below this gap.", "Coordinates of k are in the reciprocal axes of the conventional cell.", "The remaining notes are on the crystal's structure and ground state.", "r²SCAN+U+rVV10 can choose the wrong magnetic order, or give one to a crystal that really has none."], "caution": "The crystal's structure or ground state is in some doubt; see the notes after the results.", "structure": {"cell": {"a": 6.24, "c": 21.698}, "sites": [["K", "3a", 0, 0, 0], ["Li", "6c", 0, 0, 0.1712], ["V", "3b", 0, 0, 0.5], ["Cl", "18f", -0.0009, 0.3155, 0.5627]], "relaxed_in": "r²SCAN+U+rVV10 (U = 1 eV on V)", "starting_structure": "a calculated one from the Alexandria database"}, "values": {"band_gap_eV": 2.97, "gap_type": "indirect", "valence_top_at": "zone-boundary point k = (0.5, 0, 0.5)", "conduction_bottom_at": "Γ", "least_direct_gap_eV": 3.08, "least_direct_gap_at": "zone-boundary point k = (0.5, 0, 0.5)", "sizes_of_the_largest_moments_within_atomic_spheres_μB": {"V": 1.76}}, "ground_state": {"method": "r²SCAN+U+rVV10", "program": "dft", "energy_above_hull_meV_per_atom": 13, "band_gap_eV": 1.51, "magnetic_order": "ferromagnetic", "kind_of_order_is_decided_in_this_method": false}, "notes_on_the_results": {"notes": ["Both edges belong to the majority spin.", "The remaining notes are on the crystal's structure and ground state.", "The magnetic order is undecided, since the lowest states are too close to rank with confidence.", "The gap depends on the order: in r²SCAN+U+rVV10 and on the same k-points, another state, with opposed spins and no net moment, has a gap that is 0.14 eV wider."]}, "run_times": {"this_property": ["HSE06 single point (10 atoms, 32 k-points, spin-polarised): 15 s on 16 vCPUs (Intel Xeon)."]}}